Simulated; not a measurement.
{"formula": "Y2NiPt", "space_group": "Pmn2_1", "property": "relaxed structure and formation energy", "method": {"name": "r²SCAN", "program": "dft", "known_error": "On alloys and other crystals with few anions or none in our tests, it missed measured formation enthalpies by 0.05 eV per atom and volumes by 1.5% on average. Its competing phases and elements may have used any of our builds. Put on one zero, their energies agreed within 0.13 meV per atom in nine of ten, but about one magnetic run in fifty ended in another state."}, "notes": ["A learned potential took the relaxation's first steps, and DFT finished it. No distortion of lower symmetry was looked for, except any that an order of spins or orbitals brings, so the crystal may be unstable against one.", "The values with spin–orbit coupling rest on a further run, with no atom moved. All the others leave it out.", "The hull is built from a list of measured and predicted phases of these elements, in the same method. Most of those were relaxed by a learned potential and then loosely by DFT, which in a few left the potential's cell as it was.", "In our tests the cohesive energies of 22 transition metals missed by 0.4 eV per atom on average, and a compound carries its elements' errors in proportion.", "The states at the Fermi level are averaged over about 0.1 eV.", "A label such as Y1 counts that element's sites, in the structure's order.", "The formation energy is relative to hcp Y (ferromagnetic in r²SCAN, unlike the real metal; the moments lower that metal by about 40 meV per Y atom), ferromagnetic fcc Ni and fcc Pt."], "caution": "Some of these results are doubtful; see the notes after them.", "structure": {"cell": {"a": 4.299, "b": 7.163, "c": 5.502}, "sites": [["Y", "2a", 0, 0.0691, 0], ["Y", "2a", 0, 0.5708, 0.2333], ["Ni", "2a", 0, 0.2096, 0.5013], ["Pt", "2a", 0, 0.7111, 0.7337]], "relaxed_in": "r²SCAN", "before_relaxation": {"source": "a calculated one from the Open Quantum Materials Database", "space_group": "Pmn2_1", "cell": {"a": 4.354, "b": 7.113, "c": 5.52}, "sites": [["Y", "2a", 0, 0.0695, 0], ["Y", "2a", 0, 0.5701, 0.2318], ["Ni", "2a", 0, 0.2097, 0.5027], ["Pt", "2a", 0, 0.7115, 0.7307]]}}, "values": {"formation_energy_eV_per_atom": -0.87, "energy_above_hull_meV_per_atom": 0, "cohesive_energy_eV_per_atom": 5.51, "band_gap_eV": 0.0, "states_at_fermi_level_per_eV_per_atom": 0.66, "unenhanced_sommerfeld_coefficient_mJ_per_K2_per_mol_of_atoms": 1.56, "density_g_per_cm3": 8.46, "volume_Å3_per_atom": 21.18, "magnetic_order": "none", "formation_energy_with_spin_orbit_eV_per_atom": -0.86, "band_gap_with_spin_orbit_eV": 0.0, "states_at_fermi_level_with_spin_orbit_per_eV_per_atom": 0.64, "dimensions_of_bonding": 3, "is_polar": true, "nearest_neighbours_Å": {"Ni–Pt": 2.67, "Y–Ni": 2.92, "Y–Pt": 2.93}, "neighbours": {"Y1": "4 Ni (1 at 2.92, 2 at 2.93 and 1 at 2.94 Å), 3 Pt (1 at 2.95 and 2 at 2.96 Å) and 6 Y (4 at 3.63 and 2 at 3.66 Å)", "Y2": "4 Pt (2 at 2.93 and 2 at 2.95 Å), 3 Ni (2 at 2.95 and 1 at 2.98 Å) and 6 Y (4 at 3.64 and 2 at 3.66 Å)", "Ni": "2 Pt at 2.67 Å and 7 Y at 2.92 to 2.98 Å", "Pt": "2 Ni at 2.67 Å and 7 Y (2 at 2.93, 3 at 2.95 and 2 at 2.96 Å)"}, "lowest_mixture_of_other_formulas": [{"formula": "Y4NiPt3", "space_group": "Pm", "share_of_atoms": 0.667, "formation_energy_eV_per_atom": -1.107, "structure_is_from": "OQMD"}, {"formula": "YNi", "space_group": "Pnma", "share_of_atoms": 0.333, "formation_energy_eV_per_atom": -0.374, "structure_is_from": "the Materials Project"}], "energy_above_that_mixture_meV_per_atom": -7}, "notes_on_the_results": {"notes": ["Another structure of this formula, one from Alexandria in space group P2_1/m, lies 5 meV per atom above the crystal, which counts as a tie, and has nearly the same volume.", "No lower state came from starting with parallel or opposed spins."]}, "run_times": {"relaxation_and_ground_state": ["The learned potential PET-OMat, first guess at the structure, which DFT may not use (8 atoms): 12 s on 4 vCPUs (AMD EPYC).", "r²SCAN single point, 10 runs (8 atoms): from 8 s (200 k-points, light settings) to 37 s (200 k-points, spin-polarised, light settings) on 4 vCPUs (AMD EPYC), summing to 4.0 min.", "r²SCAN single point, 2 runs (16 atoms, spin-polarised, light settings): 17 s (100 k-points) and 24 s (5×5×5 k-mesh) on 16 vCPUs (AMD EPYC).", "r²SCAN relaxation (8 atoms, 224 k-points, 5 steps): 15 s on 16 vCPUs (AMD EPYC).", "r²SCAN single point with band energies (8 atoms, 280 k-points, bands at 246 k-points): 12 s on 16 vCPUs (AMD EPYC).", "r²SCAN single point with density of states (8 atoms, 120 k-points, 960-point k-mesh for the density of states): 30 s on 4 vCPUs (AMD EPYC).", "r²SCAN+SOC single point with density of states (8 atoms, 120 k-points, 960-point k-mesh for the density of states): 34 s on 16 vCPUs (AMD EPYC).", "Together these used 46 vCPU-minutes."]}}